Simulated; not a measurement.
{"formula": "Cd2Br3F", "space_group": "C2/m", "property": "electric field gradients and quadrupole couplings", "method": {"name": "r²SCAN+rVV10", "program": "dft", "known_error": "In our tests on 74 crystals, 83 quadrupole couplings of various elements lay typically 10% from the measured ones, and within 25% four times in five, though small ones can be far off."}, "notes": ["The gradients are for atoms at rest. Vzz is the tensor's principal value of largest size. A coupling is the size of eQVzz/h, for the isotope's tabulated quadrupole moment Q (Stone, IAEA, INDC(NDS)-0833, 2021). A site's number counts its element's sites in the structure's order.", "The remaining notes are on the crystal's structure and ground state.", "The gap of a halide in r²SCAN+rVV10 is typically 25 to 35% too narrow, by our tests."], "caution": "Some of these results are doubtful; see the notes after them.", "structure": {"cell": {"a": 17.014, "b": 3.879, "c": 12.653, "beta": 126.3}, "sites": [["Cd", "4i", 0.2174, 0, 0.0981], ["Cd", "4i", 0.2752, 0, 0.6484], ["Br", "4i", 0.0993, 0, 0.1776], ["Br", "4i", 0.3582, 0, 0.5138], ["Br", "4i", 0.3769, 0, 0.0997], ["F", "4i", 0.2272, 0, 0.7792]], "relaxed_in": "r²SCAN+rVV10", "starting_structure": "a calculated one from the Alexandria database"}, "values": {"sites": {"Cd1": {"Vzz_1e21_V_per_m2": 5.0, "asymmetry": 0.07}, "Cd2": {"Vzz_1e21_V_per_m2": -1.94, "asymmetry": 0.16}, "Br1": {"Vzz_1e21_V_per_m2": 2.65, "asymmetry": 0.42, "Vzz_axis": "towards a neighbouring Cd", "isotope": "79Br", "quadrupole_coupling_size_MHz": 19.8, "highest_NQR_line_MHz": 10.2}, "Br2": {"Vzz_1e21_V_per_m2": 0.99, "asymmetry": 0.98, "isotope": "79Br", "quadrupole_coupling_size_MHz": 7.37, "highest_NQR_line_MHz": 4.23}, "Br3": {"Vzz_1e21_V_per_m2": 4.45, "asymmetry": 0.02, "Vzz_axis": "towards a neighbouring Cd", "isotope": "79Br", "quadrupole_coupling_size_MHz": 33.2, "highest_NQR_line_MHz": 16.6}, "F": {"Vzz_1e21_V_per_m2": -6.21, "asymmetry": 0.19}}}, "ground_state": {"method": "r²SCAN+rVV10", "program": "dft", "energy_above_hull_meV_per_atom": 49, "magnetic_order": "none"}, "notes_on_the_results": {"notes": ["By Löwdin's projections, Br1's p orbital along the axis of Vzz holds 1.85 electrons, and the two across it 1.87 each on average; Br2's p orbital along the axis of Vzz holds 1.86 electrons, and the two across it 1.87 each on average; Br3's p orbital along the axis of Vzz holds 1.84 electrons, and the two across it 1.87 each on average. These counts move charge from anions to cations, so they compare only between sites with like neighbours, and to about 0.03 electron. In our tests an imbalance of under 0.2 electron followed the gradient poorly.", "Where the asymmetry is near 1, Vzz's sign and axis say little."]}, "run_times": {"this_property": ["r²SCAN+rVV10 single point with electric field gradients (12 atoms, 120 k-points): 13 s on 16 vCPUs (Intel Xeon).", "r²SCAN+rVV10 single point (12 atoms, 120 k-points): 16 s on 16 vCPUs (Intel Xeon).", "Together these used 7.7 vCPU-minutes."]}}